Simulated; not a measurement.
{"material": "amorphous Zr₄₅Si₂₉Ti₂₀Mo₆", "nominal_atomic_percent": {"Mo": 6.0, "Si": 29.0, "Ti": 20.0, "Zr": 45.0}, "how_its_cells_were_made": "The learned potential PET-MAD-S 1.6 cooled 6 melts of about 100 atoms (starting temperature 2400 to 2600 K) at 27 to 28 K/ps, with its pressure corrected to DFT's, to 45% of their starting temperature, and then to 300 K in a few ps. VASP, in r²SCAN at one k-point, without spin, then relaxed each glass's atoms and volume at 0 K. So fast a quench leaves more disorder than a real glass has, and the composition may really crystallise or unmix.", "cell": "Number 4 of 6. One cell's values scatter about the glass's.", "atoms_in_the_cell": {"Mo": 6, "Si": 29, "Ti": 20, "Zr": 45}, "structure": {"method": "A learned potential's quench, relaxed in r²SCAN by VASP.", "cubic_cell_side_angstrom": 12.308, "positions_angstrom": {"Mo": [[0.11, 7.34, 6.62], [9.57, 8.27, 3.28], [3.95, 3.44, 11.14], [2.88, 2.57, 8.48], [11.28, 2.13, 10.88], [6.23, 8.16, 11.64]], "Si": [[0.89, 9.96, 6.43], [2.42, 9.45, 2.29], [10.9, 10.47, 3.11], [7.39, 4.72, 1.39], [11.85, 1.54, 0.93], [8.53, 2.48, 4.84], [11.38, 3.64, 8.85], [11.39, 6.69, 2.43], [0.25, 2.57, 5.41], [1.55, 1.25, 10.18], [4.59, 0.63, 7.77], [1.94, 6.45, 4.99], [8.07, 2.36, 7.28], [8.9, 0.74, 10.95], [10.33, 9.32, 11.37], [10.83, 4.67, 11.14], [2.2, 4.32, 0.67], [4.69, 7.02, 1.14], [4.79, 1.85, 0.72], [3.74, 5.01, 9.1], [7.73, 6.96, 4.52], [10.23, 8.09, 7.74], [2.78, 9.33, 9.36], [7.85, 10.95, 6.47], [6.9, 9.49, 9.16], [9.02, 6.02, 7.71], [5.1, 3.25, 5.01], [11.74, 11.58, 7.72], [5.75, 11.95, 3.23]], "Ti": [[2.88, 8.64, 12.03], [1.86, 6.85, 9.19], [7.96, 10.44, 11.27], [6.5, 5.82, 8.43], [2.13, 1.77, 0.27], [7.8, 8.26, 6.94], [10.03, 1.41, 8.76], [8.68, 9.48, 1.39], [10.19, 6.77, 5.45], [2.08, 11.19, 11.24], [7.15, 7.29, 1.96], [0.38, 1.73, 7.9], [2.66, 8.24, 6.87], [4.11, 1.59, 3.21], [11.45, 6.15, 8.91], [3.43, 6.09, 11.42], [5.62, 7.5, 6.04], [4.71, 4.39, 1.16], [6.58, 2.72, 11.43], [12.21, 4.96, 4.24]], "Zr": [[11.79, 11.78, 10.53], [9.5, 6.57, 0.39], [10.37, 3.86, 6.42], [11.92, 4.22, 1.32], [6.86, 9.6, 4.32], [5.55, 9.71, 1.52], [9.84, 0.58, 6.31], [6.97, 0.13, 0.65], [10.37, 9.86, 5.81], [4.9, 10.39, 10.73], [8.68, 4.01, 9.51], [8.65, 11.97, 3.62], [2.75, 4.24, 3.63], [0.17, 12.13, 5.01], [7.31, 4.72, 6.03], [3.96, 7.99, 3.95], [3.7, 11.68, 1.19], [0.49, 8.64, 4.11], [7.14, 0.2, 8.89], [10.72, 2.0, 3.36], [1.22, 4.6, 7.1], [5.63, 3.06, 8.35], [0.03, 9.13, 9.13], [4.13, 5.41, 6.47], [4.82, 7.68, 9.01], [6.43, 5.59, 11.35], [9.29, 4.93, 3.29], [4.36, 0.84, 10.5], [6.32, 0.82, 5.64], [9.43, 10.51, 8.81], [8.69, 7.56, 9.93], [0.82, 11.64, 1.94], [12.09, 9.06, 1.05], [5.11, 10.3, 7.21], [1.34, 1.98, 3.01], [1.23, 4.12, 10.36], [9.22, 2.81, 0.57], [2.15, 11.7, 8.17], [6.8, 2.47, 2.77], [3.29, 10.98, 4.5], [5.61, 5.49, 3.53], [10.14, 11.79, 0.78], [2.93, 1.8, 5.91], [1.96, 6.68, 2.0], [0.24, 6.89, 11.58]]}}, "density": {"method": "The volume that VASP's r²SCAN gave after the learned potential's quench.", "known_error": "Against 31 measured amorphous metals it was 3% high on average, and its root-mean-square error in a change was 9%.", "g_per_cm3": 5.75}, "resistivity": {"method": "Calculated by the Kubo–Greenwood formula, in r²SCAN without spin, by our plane-wave PAW DFT code, at 500 eV on a shifted 3×3×3 mesh. The formula's delta function is broadened to a half-width of 0.1 eV at 1/e of its height. The conductivity is averaged over the axes. The structure is VASP's relaxed one, with no thermal motion, so the temperature enters only by the Fermi function. Spin–orbit coupling, localisation beyond the cell, and a real sample's impurities, voids and surfaces are left out.", "known_error": "It narrowly missed our bar on 93 measured amorphous metals with under 40% of Mn, Fe and Co. It was about 10% low on average, and the root-mean-square error of the logarithm was 26% (32% among films), against 53% for one constant. By a split made afterwards, the 71 that are based on transition metals give 21% against 28%, with 83% of clearly different pairs in the right order, where our bar is 85%. All ten that measure over 300 µΩ cm came out at 0.4 to 0.7 of that. Only one of the 93 held nitrogen, and none was a boride or phosphide of an early transition metal.", "cautions": ["Some of these results are doubtful; see the notes after them."], "at_300_k_microohm_cm": 211.0, "at_other_broadenings_microohm_cm": {"0.05 eV": 228.0, "0.2 eV": 195.0, "0.4 eV": 184.0}, "notes_on_the_results": {"cautions": ["In this cell, the program found no broadening at which the conductivity is level at 300 K.", "The ten checked alloys that were calculated at over 200 µΩ cm came out at 0.5 to 1.4 of their measured values, and mostly too low."]}}, "density_of_states": {"method": "Our sums over the same levels, in r²SCAN without spin, by our plane-wave PAW DFT code, each broadened by exp(−x²/s²) with s = 0.15 eV, and counting both spins.", "known_error": "It wasn't checked against measurements. A measured Sommerfeld coefficient is larger than the bare one, by the electrons' coupling to vibrations and spins.", "at_the_fermi_level_per_ev_and_atom": 0.75}, "run_times": ["r²SCAN ground state and Kubo–Greenwood sums in our DFT code (100 atoms): 273 s on 16 vCPUs (AMD EPYC)."]}